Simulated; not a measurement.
{"formula": "Ca2BiAlO6", "space_group": "P2_1/c", "property": "electric field gradients and quadrupole couplings", "method": {"name": "r²SCAN", "program": "dft", "known_error": "In our tests on 74 crystals, 83 quadrupole couplings of various elements lay typically 10% from the measured ones, and within 25% four times in five, though small ones can be far off."}, "notes": ["The gradients are for atoms at rest. Vzz is the tensor's principal value of largest size. A coupling is the size of eQVzz/h, for the isotope's tabulated quadrupole moment Q (Stone, IAEA, INDC(NDS)-0833, 2021, and for Bi arXiv:2503.19488). A site's number counts its element's sites in the structure's order. The gradients are calculated with harder PAW data than usual, which can change the gradients at elements other than Bi by about a tenth.", "Spin–orbit coupling is left out, which can move the gradients at and beside Bi. In our tests it moved some heavy elements' by next to nothing, and Bi's in Bi₂Se₃ by over half.", "The remaining notes are on the crystal's structure and ground state.", "The gap in r²SCAN is typically 20 to 30% too narrow, by our tests."], "caution": "Some of these results are doubtful; see the notes after them.", "structure": {"cell": {"a": 5.437, "b": 5.564, "c": 9.443, "beta": 124.83}, "sites": [["Ca", "4e", 0.2639, 0.0507, 0.751], ["Bi", "2a", 0, 0, 0], ["Al", "2d", 0.5, 0, 0.5], ["O", "4e", 0.1679, 0.0305, 0.2618], ["O", "4e", 0.2614, 0.694, 0.048], ["O", "4e", 0.3599, 0.2152, 0.0502]], "relaxed_in": "r²SCAN", "starting_structure": "a calculated one from the Alexandria database"}, "values": {"sites": {"Ca": {"Vzz_1e21_V_per_m2": -2.57, "asymmetry": 0.19, "isotope": "43Ca", "quadrupole_coupling_size_MHz": 2.54, "highest_NQR_line_MHz": 0.542}, "Bi": {"Vzz_1e21_V_per_m2": -4.49, "asymmetry": 0.92, "Vzz_axis": "at 41° to its shortest bond (to O)", "isotope": "209Bi", "quadrupole_coupling_size_MHz": 45.8, "highest_NQR_line_MHz": 7.08}, "Al": {"Vzz_1e21_V_per_m2": -0.181, "asymmetry": 0.43, "isotope": "27Al", "quadrupole_coupling_size_MHz": 0.641, "highest_NQR_line_MHz": 0.186}, "O1": {"Vzz_1e21_V_per_m2": 10.2, "asymmetry": 0.13, "isotope": "17O", "quadrupole_coupling_size_MHz": 6.3, "highest_NQR_line_MHz": 1.88}, "O2": {"Vzz_1e21_V_per_m2": 10.2, "asymmetry": 0.04, "isotope": "17O", "quadrupole_coupling_size_MHz": 6.31, "highest_NQR_line_MHz": 1.89}, "O3": {"Vzz_1e21_V_per_m2": 9.94, "asymmetry": 0.02, "isotope": "17O", "quadrupole_coupling_size_MHz": 6.15, "highest_NQR_line_MHz": 1.85}}}, "ground_state": {"method": "r²SCAN", "program": "dft", "energy_above_hull_meV_per_atom": 16, "magnetic_order": "none"}, "notes_on_the_results": {"notes": ["By Löwdin's projections, Bi's p orbital along the axis of Vzz holds 0.58 electrons, and the two across it 0.57 each on average. These counts move charge from anions to cations, so they compare only between sites with like neighbours, and to about 0.03 electron. In our tests an imbalance of under 0.2 electron followed the gradient poorly.", "Where the asymmetry is near 1, Vzz's sign and axis say little."]}, "run_times": {"this_property": ["r²SCAN single point with electric field gradients (20 atoms, 168 k-points, 800 eV cutoff): 17 s on 16 vCPUs (AMD EPYC).", "r²SCAN single point (20 atoms, 168 k-points): 12 s on 16 vCPUs (AMD EPYC).", "Together these used 7.7 vCPU-minutes."]}}